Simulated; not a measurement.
{"material": "amorphous Si₆₉Zr₁₇Ba₁₄ oxide", "family": "silicate glasses and oxynitrides", "design": {"base": "Si", "second": "Zr", "second_percent": 17, "third": "Ba", "third_percent": 14, "fourth": null, "fourth_percent": 0, "nitrogen": 0}, "nominal_atomic_percent": {"Ba": 4.9, "O": 65.03, "Si": 24.13, "Zr": 5.94}, "method": "One cell of this glass, which learned potentials quenched from the melt and DFT then relaxed. One cell's values scatter about the glass's. Springs kept the hot anions from pairing. So fast a quench leaves more disorder than a real glass has, and the composition may really crystallise or unmix. VASP then calculated the cells in r²SCAN+rVV10 at one k-point, without spin. A cell counts as relaxed if no force is over 0.15 eV/Å. A learned potential proposes how the ions follow a strain or a field, and directions in which it slides are pinned. That can leave one cell's modulus a fifth too high. The moduli are Voigt's averages, an upper bound. Neighbours are counted within 1.32 times the cation's usual distance to its three nearest anions, and their means are over the cations. The mean bond length averages each kind of bond's median. The formation energy is from the elements' crystals and molecules, whose runs had their own cutoff and k-meshes, with no correction. The electrons' responses are plain r²SCAN's. The spectrum is of independent electrons on a finer mesh, with the empty bands raised by HSE06's shift. Tauc's line is fitted where α is 30,000 to 200,000 per cm, and no gap is given where it ends well below the cells' lowest transitions. The index is at 633 nm, from ε∞ in a finite field, with that spectrum's dispersion.", "check_against_measurements": {"summary": "Against measurements on dense films and bulk glasses of oxides and oxynitrides, this method's mean error, and its root-mean-square error in a change, were: density 1% low and 5% (45 cases); Young's modulus 18% low and 21% (29 cases); index 1% high and 3% (34 cases); dielectric constant κ 3% low and 37% (76 cases); Tauc gap 13% low and 23% (31 cases, and 1 with no value). Over amorphous materials of all sorts, they were 1% high and 2% for 50 bond lengths, and 1% high and 13% for 53 coordination numbers. No formation energy or thermal conductivity was compared.", "properties": {"density": {"bar": "met", "least_change_taken_as_resolved": "12%"}, "Young's modulus": {"bar": "missed, with an error in a change of 21% (23% among films), against a bar of 11% and 64% for predicting no change", "least_change_taken_as_resolved": "26%"}, "refractive index": {"bar": "missed, with an error in a change of 4.1% among films, against a bar of 3.5% and 19% for predicting no change", "least_change_taken_as_resolved": "7%"}, "dielectric constant κ": {"bar": "missed, with an error in a change of 37% (45% among films), against a bar of 15% and 90% for predicting no change", "least_change_taken_as_resolved": "57%"}, "Tauc gap": {"bar": "missed, with an error in a change of 23%, against a bar of 9% and 39% for predicting no change", "least_change_taken_as_resolved": "26%"}, "mean bond length": {"bar": "missed, with an error in a change of 2.7% among films, against a bar of 2% and 22% for predicting no change", "least_change_taken_as_resolved": "4%"}, "mean coordination number": {"bar": "missed, with an error in a change of 13% (15% among films), against a bar of 10% and 69% for predicting no change", "least_change_taken_as_resolved": "17%"}}}, "atoms_in_the_cell": {"Ba": 5, "O": 65, "Si": 24, "Zr": 6}, "density_g_per_cm3": 3.311, "youngs_modulus_gpa": 66.847, "mean_coordination": 4.857, "mean_bond_length_angstrom": 1.981, "formation_energy_ev_per_atom": -3.138, "bulk_modulus_gpa": 53.554, "shear_modulus_gpa": 25.87, "failures": [], "structure_from_the_learned_potential": {"cubic_cell_side_angstrom": 11.419, "positions_angstrom": {"Ba": [[6.037, 3.093, 8.259], [10.0, 4.392, 6.326], [8.777, 5.699, 10.432], [3.879, 5.303, 2.747], [8.614, 10.516, 2.938]], "O": [[1.23, 7.504, 3.373], [5.829, 7.616, 6.118], [8.17, 8.388, 4.32], [5.239, 8.873, 8.487], [8.503, 6.582, 6.035], [5.383, 2.838, 2.189], [6.049, 5.345, 9.857], [6.953, 1.487, 3.865], [5.608, 4.892, 5.053], [4.043, 9.576, 6.24], [4.425, 4.31, 0.32], [1.183, 4.538, 9.569], [1.028, 7.119, 9.675], [1.371, 2.438, 7.558], [2.165, 10.716, 2.132], [4.903, 9.243, 1.486], [2.969, 8.565, 10.589], [7.374, 8.306, 1.096], [10.712, 7.702, 5.079], [0.155, 9.869, 3.802], [3.651, 2.988, 5.337], [9.569, 0.109, 7.555], [1.354, 5.847, 7.344], [0.881, 9.988, 10.316], [10.093, 4.015, 3.717], [5.291, 6.735, 0.61], [8.041, 11.349, 5.486], [1.504, 7.01, 0.839], [10.59, 6.217, 2.176], [0.642, 1.025, 3.595], [7.964, 1.442, 9.25], [8.448, 10.526, 0.143], [9.543, 1.548, 4.167], [1.574, 8.825, 5.774], [3.087, 5.648, 5.335], [10.432, 5.735, 8.575], [8.157, 5.719, 3.339], [8.771, 1.673, 0.794], [6.265, 2.606, 11.032], [4.422, 0.551, 3.163], [6.233, 0.434, 1.509], [6.124, 10.846, 10.171], [7.921, 2.602, 6.162], [3.31, 11.016, 10.554], [3.514, 7.356, 7.455], [10.159, 2.582, 8.241], [3.934, 1.623, 0.39], [2.364, 9.916, 8.196], [9.219, 9.18, 6.595], [3.371, 6.102, 10.407], [5.785, 7.333, 3.061], [3.988, 4.75, 7.334], [7.432, 8.624, 9.866], [9.736, 8.5, 11.147], [11.017, 10.934, 1.585], [7.211, 10.371, 7.807], [10.938, 2.491, 1.983], [10.441, 3.308, 10.864], [4.108, 1.817, 9.107], [1.543, 5.001, 2.514], [10.387, 0.619, 9.936], [2.139, 11.406, 6.001], [0.373, 2.929, 4.963], [9.033, 4.275, 1.327], [1.71, 1.598, 10.43]], "Si": [[0.579, 5.825, 8.807], [2.492, 9.955, 6.55], [10.905, 2.436, 3.644], [6.457, 9.722, 9.084], [5.775, 1.355, 2.803], [5.038, 2.857, 0.586], [2.39, 9.847, 9.803], [0.608, 8.469, 4.515], [9.468, 1.225, 8.716], [4.866, 5.661, 10.847], [9.477, 5.093, 2.695], [8.134, 1.544, 5.026], [8.192, 8.945, 11.257], [9.171, 7.963, 5.524], [5.832, 7.925, 1.573], [8.484, 10.581, 6.855], [0.819, 6.361, 2.227], [2.901, 5.981, 6.948], [2.194, 7.151, 10.797], [0.716, 11.049, 2.791], [4.21, 4.445, 5.709], [4.75, 8.338, 7.026], [3.258, 1.252, 10.277], [9.84, 2.884, 0.865]], "Zr": [[10.642, 10.444, 11.133], [3.993, 10.975, 1.457], [6.882, 6.625, 4.66], [1.893, 1.951, 5.801], [0.459, 2.741, 9.415], [7.311, 0.863, 11.097]]}}, "structure_relaxed_by_dft": {"cubic_cell_side_angstrom": 11.392, "positions_angstrom": {"Ba": [[6.05, 3.113, 8.225], [10.032, 4.413, 6.302], [8.761, 5.687, 10.426], [3.832, 5.291, 2.719], [8.574, 10.486, 2.936]], "O": [[1.222, 7.484, 3.35], [5.816, 7.575, 6.125], [8.143, 8.368, 4.319], [5.217, 8.832, 8.492], [8.466, 6.548, 6.029], [5.376, 2.861, 2.18], [6.059, 5.348, 9.814], [6.929, 1.504, 3.873], [5.588, 4.864, 5.022], [4.042, 9.549, 6.235], [4.404, 4.313, 0.289], [1.189, 4.544, 9.545], [1.03, 7.127, 9.643], [1.373, 2.432, 7.524], [2.153, 10.681, 2.129], [4.913, 9.236, 1.484], [2.966, 8.553, 10.604], [7.367, 8.254, 1.102], [10.685, 7.652, 5.072], [0.154, 9.843, 3.819], [3.633, 2.964, 5.29], [9.555, 0.109, 7.537], [1.329, 5.831, 7.312], [0.888, 9.987, 10.319], [10.05, 4.012, 3.704], [5.26, 6.723, 0.6], [8.023, 11.327, 5.477], [1.53, 6.933, 0.837], [10.542, 6.215, 2.147], [0.654, 1.027, 3.613], [7.937, 1.435, 9.22], [8.421, 10.494, 0.152], [9.526, 1.545, 4.154], [1.579, 8.774, 5.769], [3.068, 5.632, 5.309], [10.394, 5.74, 8.561], [8.115, 5.72, 3.306], [8.778, 1.64, 0.784], [6.278, 2.621, 11.008], [4.387, 0.584, 3.154], [6.219, 0.45, 1.517], [6.106, 10.81, 10.163], [7.925, 2.613, 6.162], [3.322, 10.996, 10.527], [3.491, 7.326, 7.443], [10.127, 2.604, 8.22], [3.941, 1.63, 0.383], [2.357, 9.881, 8.188], [9.208, 9.148, 6.588], [3.379, 6.101, 10.32], [5.745, 7.298, 3.06], [3.963, 4.718, 7.304], [7.432, 8.594, 9.845], [9.737, 8.478, 11.136], [10.973, 10.924, 1.609], [7.19, 10.331, 7.79], [10.938, 2.493, 1.974], [10.43, 3.313, 10.834], [4.126, 1.82, 9.081], [1.483, 4.952, 2.555], [10.374, 0.64, 9.906], [2.117, 11.358, 5.984], [0.38, 2.955, 4.942], [9.003, 4.246, 1.319], [1.711, 1.593, 10.408]], "Si": [[0.57, 5.829, 8.785], [2.486, 9.914, 6.543], [10.881, 2.445, 3.63], [6.441, 9.683, 9.073], [5.752, 1.377, 2.809], [5.036, 2.871, 0.574], [2.393, 9.825, 9.795], [0.606, 8.431, 4.514], [9.445, 1.237, 8.687], [4.862, 5.66, 10.794], [9.436, 5.086, 2.674], [8.122, 1.552, 5.021], [8.186, 8.909, 11.242], [9.145, 7.93, 5.52], [5.816, 7.9, 1.573], [8.468, 10.55, 6.841], [0.801, 6.326, 2.224], [2.88, 5.956, 6.925], [2.2, 7.128, 10.763], [0.711, 11.02, 2.805], [4.187, 4.419, 5.675], [4.734, 8.305, 7.027], [3.263, 1.257, 10.246], [9.831, 2.867, 0.857]], "Zr": [[10.618, 10.445, 11.118], [3.977, 10.958, 1.447], [6.848, 6.594, 4.654], [1.88, 1.928, 5.755], [0.469, 2.741, 9.382], [7.288, 0.857, 11.071]]}}, "run_times": ["melt and quench on the learned potential PET-MAD-S 1.6 (with VASP's single points, to correct its pressure), 6 runs (100 to 103 atoms): 5,910 to 16,957 s each on 4 vCPUs (AMD EPYC).", "r²SCAN+rVV10 relaxation in VASP, 6 runs (100 to 103 atoms): 210 to 1,277 s each on 16 vCPUs (AMD EPYC, Intel Xeon).", "r²SCAN response to a field in VASP, 4 runs (100 atoms): 1,305 to 2,478 s each on 16 vCPUs (AMD EPYC, Intel Xeon).", "r²SCAN response to a field in VASP (again, by damped steps, as the Born charges had missed their sum rule) (100 atoms): 3,129 s on 16 vCPUs (AMD EPYC).", "r²SCAN+rVV10 force constants in VASP, 4 runs (100 atoms): 407 to 631 s each on 16 vCPUs (AMD EPYC, Intel Xeon).", "r²SCAN+rVV10 elastic constants in VASP, 6 runs (100 to 103 atoms): 548 to 2,102 s each on 16 vCPUs (AMD EPYC).", "HSE06 levels in VASP, 4 runs (100 atoms): 208 to 404 s each on 16 vCPUs (AMD EPYC, Intel Xeon).", "r²SCAN optical spectrum in VASP, 4 runs (100 atoms): 624 to 1,015 s each on 16 vCPUs (AMD EPYC, Intel Xeon)."]}